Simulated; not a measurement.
{"formula": "C14H12N2NiO2", "space_group": "P2_1/c", "property": "Bader charges", "method": {"name": "r²SCAN+rVV10, with Bader's analysis of the density", "program": "our DFT code", "known_error": "In our tests on over 100 crystals, our DFT code's and VASP's mean charges of an element differed by 0.01 e in the median, and by about 0.3 e at most, in perchlorates, where our DFT code's match a calculation with all the electrons."}, "notes": ["Sites are numbered by element in the order of the structure's list, and are given only where an element's atoms differ by 0.05 e or more.", "A Bader charge is not an oxidation state: in a salt it's usually smaller, and in an alloy it also counts how the atoms share the space.", "Our own script averages the atoms' charges, and gives any maximum of the density on a bond between two like atoms of a non-metal or metalloid to those atoms."], "caution": "The crystal's structure or ground state is in some doubt; see the notes after the results.", "values": {"mean_charges_e": {"N": -1.25, "H": 0.12, "Ni": 1.07, "C": 0.16, "O": -1.17}, "charges_of_unlike_sites_e": {"H1": 0.43, "H2": 0.1, "H3": 0.07, "H4": 0.05, "H5": 0.06, "H6": 0.04, "C1": 0.66, "C2": 0.71, "C3": -0.02, "C4": -0.05, "C5": -0.05, "C6": -0.06, "C7": -0.04}, "mean_basin_volumes_Å3": {"N": 14.8, "H": 5.7, "Ni": 13.8, "C": 10.0, "O": 15.4}}, "structure": {"cell": {"a": 12.601, "b": 5.769, "c": 7.835, "beta": 93.45}, "sites": [["N", "4e", 0.0864, 0.2508, 0.9786], ["H", "4e", 0.0548, 0.1165, 0.4063], ["H", "4e", 0.2223, 0.0553, 0.5153], ["H", "4e", 0.2197, 0.5805, 0.3221], ["H", "4e", 0.378, 0.1682, 0.6705], ["H", "4e", 0.4029, 0.6758, 0.4285], ["H", "4e", 0.4839, 0.0565, 0.3523], ["Ni", "2a", 0, 0, 0], ["C", "4e", 0.1826, 0.2179, 0.541], ["C", "4e", 0.1938, 0.6021, 0.6841], ["C", "4e", 0.2405, 0.1141, 0.1424], ["C", "4e", 0.256, 0.7571, 0.7881], ["C", "4e", 0.3451, 0.1654, 0.2039], ["C", "4e", 0.3582, 0.7014, 0.8471], ["C", "4e", 0.4041, 0.0115, 0.3051], ["O", "4e", 0.0975, 0.6643, 0.6341]], "relaxed_in": "r²SCAN+rVV10", "starting_structure": "a measured one from the Crystallography Open Database"}, "ground_state": {"method": "r²SCAN+rVV10", "program": "our DFT code", "energy_above_hull_meV_per_atom": 174, "magnetic_order": "none"}, "notes_on_the_results": {"notes": ["The remaining notes are on the crystal's structure and ground state.", "Its volume ends 7% smaller than in the measured structure from which it began. The calculation leaves out thermal and zero-point expansion.", "In our tests on crystals of molecules, so narrow a gap in r²SCAN+rVV10 was typically 40 to 50% narrower than HSE06's."]}, "run_times": {"this_property": ["Our DFT code, r²SCAN+rVV10 single point with Bader charges (62 atoms, 80 k-points): 27 s on 16 vCPUs (Intel Xeon)."]}}